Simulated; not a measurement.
{"formula": "YCuMo2O8", "space_group": "P1", "property": "effective masses", "method": {"name": "r²SCAN without spin–orbit coupling or phonons, as the bare bands' conductivity masses, averaged over each edge's carriers at 300 K", "program": "The DFT code and BoltzTraP2 26.3.1"}, "notes": ["A carrier's mass is the harmonic mean over directions.", "The distance to the next band is the least at one k-point, among the states within 0.1 eV of the edge.", "Coordinates of k are in the reciprocal axes of the conventional cell.", "The remaining notes are on the crystal's structure and ground state.", "r²SCAN binds monovalent Cu in oxides too weakly against divalent Cu and the metal, by about 0.1 eV for each Cu atom in our test against measurement. So it makes Cu₂O unstable against CuO and Cu, though the real one is stable.", "r²SCAN puts Cu's and Ag's filled d levels too high, so such a compound's gap is typically 0.8 to 1.5 eV too narrow, and can close."], "caution": "Some of these results are doubtful; see the notes after them.", "structure": {"cell": {"a": 4.969, "b": 6.018, "c": 6.021, "alpha": 110.29, "beta": 92.6, "gamma": 112.93}, "sites": [["Y", "1a", 0, 0, 0], ["Cu", "1a", 0.4679, 0.9774, 0.4688], ["Mo", "1a", 0.238, 0.4697, 0.6744], ["Mo", "1a", 0.763, 0.5289, 0.328], ["O", "1a", -0.0016, 0.2527, 0.7883], ["O", "1a", 0.0394, 0.6957, 0.6719], ["O", "1a", 0.4473, 0.29, 0.5214], ["O", "1a", 0.4948, 0.2705, 0.0695], ["O", "1a", 0.5108, 0.7287, 0.9318], ["O", "1a", 0.5558, 0.7111, 0.4777], ["O", "1a", 0.9619, 0.3027, 0.3321], ["O", "1a", 1.0157, 0.7519, 0.2206]], "relaxed_in": "r²SCAN", "starting_structure": "a calculated one from the Alexandria database"}, "values": {"electron_mass_mₑ": 1.6, "electron_masses_by_direction_mₑ": {"at 22° from [011]": 0.97, "at 16° from c": 1.5, "at 10° from the normal to the bc plane": 6.9}, "electron_density_of_states_mass_mₑ": 2.7, "effective_density_of_conduction_states_at_300_K_per_cm3": 1.1e+20, "conduction_bottom_at": "zone-boundary point k = (0, 0.5, −0.5)", "distance_to_the_next_conduction_band_eV": 0.53, "hole_mass_mₑ": 3.6, "hole_masses_by_direction_mₑ": {"at 18° from b": 2.4, "at 9° from the normal to the bc plane": 3.8, "at 9° from c": 7.0}, "hole_density_of_states_mass_mₑ": 3.4, "effective_density_of_valence_states_at_300_K_per_cm3": 1.6e+20, "valence_top_at": "zone-boundary point k = (0.5, −0.5, 0)", "distance_to_the_next_valence_band_eV": 0.65}, "ground_state": {"method": "r²SCAN", "program": "dft", "energy_above_hull_meV_per_atom": 29, "magnetic_order": "none"}, "notes_on_the_results": {"notes": ["The gap of these bands, 0.89 eV, is well under HSE06's with spin–orbit coupling, 1.73, so their edges may be other states than the real ones, or have other shapes.", "The remaining notes are on the crystal's structure and ground state.", "Another structure of this formula, in space group Pbca, lies 26 meV per atom below the crystal."], "on_the_method": {"known_error": "We have no test on bands as narrow as its holes', whose masses depend strongly on the functional, and whose real carriers often hop as small polarons."}}, "run_times": {"this_property": ["r²SCAN single point with band energies, 6 runs (12 atoms, 175 k-points): from 14 s (bands at 1 k-point) to 19 s (bands at 320 k-points) on 16 vCPUs (AMD EPYC), summing to 98 s.", "BoltzTraP2, band interpolation and Boltzmann transport (12 atoms, 3 bands, 703 irreducible k-points): 19 s on 4 vCPUs (AMD EPYC).", "Together these used 27 vCPU-minutes."]}}